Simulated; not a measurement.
{"formula": "CsZn2PuBr8", "space_group": "R-3", "property": "band gap", "method": {"name": "HSE06, without phonons or spin–orbit coupling", "program": "dft", "known_error": "We have no test on such magnets, and in our tests on four magnetic dioxides of actinides HSE06 missed the measured gap by 0.3 eV on average."}, "notes": ["The least direct gap is taken within one spin.", "HSE06's band edges were sought on its k-mesh, at points where the ground state's bands lie at or near their edges, and where its own levels pointed to a narrower gap. So a place that symmetry doesn't fix is usually taken from those bands, and is only rough.", "Spin–orbit coupling, which is left out, splits a partly filled f shell, and may change this gap markedly.", "Coordinates of k are in the reciprocal axes of the conventional cell.", "The remaining notes are on the crystal's structure and ground state.", "A partly filled 5f shell has several states in r²SCAN, and a calculation can end in one that is up to 0.1 eV per atom above the lowest, with another gap and another ranking of the magnetic orders.", "r²SCAN puts the filled 5f levels of plutonium too high and the empty ones too low, so the real gap may be much wider than r²SCAN's, as it was by 1.5 to 2 eV in our tests of three dioxides.", "r²SCAN+rVV10 can choose the wrong magnetic order, or give one to a crystal that really has none."], "caution": "The crystal's structure or ground state is in some doubt; see the notes after the results.", "structure": {"cell": {"a": 6.772, "c": 29.365}, "sites": [["Cs", "3a", 0, 0, 0], ["Zn", "6c", 0, 0, 0.2541], ["Pu", "3b", 0, 0, 0.5], ["Br", "6c", 0, 0, 0.3331], ["Br", "18f", -0.0066, 0.3156, 0.1096]], "relaxed_in": "r²SCAN+rVV10", "starting_structure": "a calculated one from the Alexandria database"}, "values": {"band_gap_eV": 3.19, "gap_type": "indirect", "valence_top_at": "near k = (0.67, −0.33, 0.5)", "conduction_bottom_at": "zone-boundary point k = (0.5, 0, 0.5)", "least_direct_gap_eV": 3.22, "least_direct_gap_at": "near k = (0.67, −0.33, 0.5)", "band_gap_with_spin_orbit_eV": null}, "ground_state": {"method": "r²SCAN+rVV10", "program": "dft", "energy_above_hull_meV_per_atom": 36, "band_gap_eV": 1.05, "band_gap_with_spin_orbit_eV": 0.9, "magnetic_order": "ferromagnetic", "kind_of_order_is_decided_in_this_method": false}, "notes_on_the_results": {"notes": ["Both edges belong to the majority spin.", "HSE06 with spin–orbit coupling isn't set up here for magnets. The change that the coupling makes in r²SCAN+rVV10 would leave a gap of 3.04 eV, but what it does to this partly filled shell there needn't hold in HSE06.", "The remaining notes are on the crystal's structure and ground state.", "The crystal's relaxation moved far from the starting structure.", "The ground state's moments on plutonium are the spins alone, without the orbital moments that spin–orbit coupling brings. The real moments on plutonium, and their order, may be quite different, or they may vanish.", "The magnetic order is undecided, since the lowest states are too close to rank with confidence.", "A distortion to a lower symmetry strains the crystal by up to 0.3%, which is averaged out in the structure that is given."]}, "run_times": {"this_property": ["HSE06 single point with band energies, 2 runs (12 atoms, 18 k-points, bands at 10 k-points, spin-polarised): 8.5 to 13 min each on 16 vCPUs (Intel Xeon).", "PBEsol+U single point, 2 runs (12 atoms, 12 k-points, spin-polarised): 27 s to 2.5 min each on 4 vCPUs (Intel Xeon).", "PBEsol+U search for the lowest filling of the orbitals (12 atoms, 12 k-points, spin-polarised, light settings): 3.3 min on 4 vCPUs (Intel Xeon).", "Together these used 6.2 vCPU-hours."]}}